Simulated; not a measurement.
{"formula": "Dy3Zn11", "space_group": "Immm", "property": "Bader charges", "method": {"name": "r²SCAN, with Bader's analysis of the density", "program": "our DFT code", "known_error": "In our tests on ten compounds of lanthanides with 4f in the core, our DFT code's charge on the lanthanide was 0.03 to 0.08 e higher than VASP's, and no other element's differed by more."}, "notes": ["Sites are numbered by element in the order of the structure's list, and are given only where an element's atoms differ by 0.05 e or more.", "A Bader charge is not an oxidation state: in a salt it's usually smaller, and in an alloy it also counts how the atoms share the space.", "Our own script averages the atoms' charges, and gives any maximum of the density on a bond between two like atoms of a non-metal or metalloid to those atoms.", "Electrons between the atoms, as in an electride, count as an atom's unless the density has a maximum there.", "The remaining notes are on the crystal's structure and ground state.", "Dy is calculated as trivalent, with its 4f electrons held in the core, so their moment and levels are left out. Its PAW file is pslibrary's, regenerated with an added f projector that was set by agreement with VASP."], "values": {"mean_charges_e": {"Dy": 1.51, "Zn": -0.41}, "charges_of_unlike_sites_e": {"Dy1": 1.55, "Dy2": 1.49, "Zn1": -0.25, "Zn2": -0.21, "Zn3": -0.44, "Zn4": -0.53}, "mean_basin_volumes_Å3": {"Dy": 17.2, "Zn": 17.3}}, "structure": {"cell": {"a": 4.331, "b": 8.734, "c": 12.794}, "sites": [["Dy", "2a", 0, 0, 0], ["Dy", "4i", 0, 0, 0.293], ["Zn", "2d", 0.5, 0, 0.5], ["Zn", "4h", 0, 0.1812, 0.5], ["Zn", "8l", 0, 0.2827, 0.1396], ["Zn", "8l", 0, 0.3599, 0.3434]], "relaxed_in": "r²SCAN", "starting_structure": "a calculated one from the Materials Project"}, "ground_state": {"method": "r²SCAN", "program": "our DFT code", "energy_above_hull_meV_per_atom": 0, "magnetic_order_without_4f_moments": "none"}, "run_times": {"this_property": ["Our DFT code, r²SCAN single point with Bader charges (14 atoms, 400 k-points): 18 s on 16 vCPUs (AMD EPYC)."]}}